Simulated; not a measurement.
{"formula": "Mg3TiO2(BO3)2", "space_group": "Pmc2_1", "property": "band gap under pressure", "method": {"name": "r²SCAN, from cells of slightly less and more volume with the shape and atoms relaxed, at 0 K", "program": "dft", "known_error": "In our tests of r²SCAN on nine mostly stiff crystals without moments, the gap's dE/d ln V was on average 1.0 eV from the measured one and its dE/dP 7 meV per GPa, though a soft crystal's error per GPa can be many times that."}, "notes": ["The remaining notes are on the crystal's structure and ground state.", "The gap in r²SCAN is typically 20 to 30% too narrow, by our tests."], "caution": "Some of these results are doubtful; see the notes after them.", "structure": {"cell": {"a": 3.091, "b": 9.391, "c": 9.288}, "sites": [["Mg", "2a", 0, 0.0697, 0], ["Mg", "2a", 0, 0.3205, 0.4737], ["Mg", "2b", 0.5, 0.4355, 0.2045], ["Ti", "2b", 0.5, 0.184, 0.7091], ["B", "2a", 0, 0.3808, 0.9302], ["B", "2b", 0.5, 0.121, 0.2728], ["O", "2a", 0, 0.1299, 0.6026], ["O", "2a", 0, 0.2464, 0.8582], ["O", "2a", 0, 0.3833, 0.0746], ["O", "2a", 0, 0.4971, 0.3496], ["O", "2b", 0.5, 0.007, 0.8521], ["O", "2b", 0.5, 0.1114, 0.1278], ["O", "2b", 0.5, 0.2501, 0.3427], ["O", "2b", 0.5, 0.3555, 0.6241]], "relaxed_in": "r²SCAN", "starting_structure": "a calculated one from the Materials Project"}, "values": {"gap_slope_with_pressure_meV_per_GPa": -3.3, "gap_slope_with_log_volume_eV": 0.48, "least_direct_gap_slope_with_log_volume_eV": 0.61, "hydrostatic_bulk_modulus_GPa": 147}, "ground_state": {"method": "r²SCAN", "program": "dft", "energy_above_hull_meV_per_atom": 10, "band_gap_eV": 2.81, "magnetic_order": "none"}, "notes_on_the_results": {"notes": ["With 2% less and more volume (steps of 0.02 in ln V), and the shape and atoms relaxed, the pressure changes by +3.06 and −2.81 GPa, which is a bulk modulus of 147 GPa. Each 1% of volume changes a by 0.41%, b by 0.30% and c by 0.29%.", "The r²SCAN gap changes by −10 meV when squeezed and by +10 meV when stretched, so dE/d ln V is 0.48 eV and dE/dP is −3.3 meV per GPa.", "The least direct gap changes by −12 meV when squeezed and by +12 meV when stretched, so its dE/d ln V is 0.61 eV and its dE/dP is −4.1 meV per GPa.", "A slope of under 1 eV in the volume is within the method's error, so even its sign is unsure."]}, "run_times": {"this_property": ["r²SCAN relaxation in a fixed cell, 6 runs (28 atoms, 144 k-points): from 27 s (2 steps) to 2.0 min (6 steps) on 16 vCPUs (Intel Xeon), summing to 5.7 min.", "r²SCAN single point with band energies, 3 runs (28 atoms, 32 k-points): from 19 s to 27 s (both of those: bands at 55 k-points) on 16 vCPUs (Intel Xeon), summing to 72 s.", "Together these used 1.8 vCPU-hours."]}}